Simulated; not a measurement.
{"formula": "Cu2V2O7", "space_group": "Fdd2", "property": "magnetic ground state among collinear orders", "method": {"name": "r²SCAN", "program": "dft", "known_error": "On insulators without a U in our tests, it told rightly whether a magnet has a net moment or is an antiferromagnet in 124 of 135, missed measured ordered moments by 0.4 μB on average, and gave an order to 9 of 22 that really have none."}, "notes": ["The moments are spins alone, and a site's is that within a sphere whose radius is about 0.4 of its atom's shortest bond.", "A label such as O2 counts that element's sites, in the structure's order.", "A real form can lie above another if it is made at high pressure or temperature. DFT can also misrank two forms, as r²SCAN puts rutile above anatase, and hcp Co above bcc."], "caution": "Some of these results are doubtful; see the notes after them.", "values": {"magnetic_order": "antiferromagnetic", "kind_of_order_is_decided_in_this_method": true, "net_moment_μB_per_formula_unit": 0.0, "site_moments_μB": {"Cu": [0.65, -0.65], "O2": [0.04, -0.04], "O4": [0.05, -0.05]}, "list_of_orders": [{"order": "the ground state's order (spins opposed in all of the Cu–Cu pairs at 3.12 Å and all at 4.10 Å)", "energy_meV_per_magnetic_atom": -8.6}, {"order": "spins opposed in half of the Cu–Cu pairs at 3.12 Å and none at 4.10 Å", "energy_meV_per_magnetic_atom": -6.4}, {"order": "spins opposed in none of the Cu–Cu pairs at 3.12 Å and all at 4.10 Å", "energy_meV_per_magnetic_atom": -5.8}, {"order": "spins opposed in 3/4 of the Cu–Cu pairs at 3.12 Å and none at 4.10 Å", "energy_meV_per_magnetic_atom": -4.1}, {"order": "parallel spins", "energy_meV_per_magnetic_atom": 0}]}, "structure": {"cell": {"a": 8.592, "b": 20.521, "c": 6.371}, "sites": [["Cu", "16b", 0.1185, 0.0851, 0], ["V", "16b", 0.0957, 0.3002, 0.7309], ["O", "8a", 0, 0, 0.3986], ["O", "16b", 0.0563, 0.248, 0.2714], ["O", "16b", 0.0586, 0.3563, 0.5279], ["O", "16b", 0.0988, 0.0883, 0.7035]], "relaxed_in": "r²SCAN", "starting_structure": "a measured one from the Crystallography Open Database"}, "measured": ["The measured magnetic order is antiferromagnetic, canted, with a weak ferromagnetic moment, at 5 K, from the magnetisation, on a polycrystal (Sannigrahi et al., arXiv:1501.00809, 2015).", "A real order can be non-collinear, or repeat over a longer distance than any of the few arrangements that are calculated."], "ground_state": {"method": "r²SCAN", "program": "dft", "energy_above_hull_meV_per_atom": 8}, "notes_on_the_results": {"notes": ["By their coarse meshes of k-points, the list's energies can be several meV off.", "The crystal lies 8 meV per atom above another structure of this formula, a measured one (COD 9009357) in space group C2/c.", "Spins are opposed in all of the Cu–Cu pairs at 3.14 Å and in all at 4.04 Å. The spins form alternating (100) layers, 2.1 Å apart.", "This is the lowest state found from 11 collinear starts. The list's distances and energies, per Cu, are from rougher runs with fewer k-points, on the structure relaxed from parallel spins. With the two compared states relaxed and with the full k-points, this state lies 10.0 meV per Cu below parallel spins. The list leaves out further states, from −4.0 up.", "Without a U, the gap in r²SCAN of a compound with moments on an open d shell can be several times too narrow."]}}